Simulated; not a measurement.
{"formula": "YAu8Al2", "space_group": "C2/m", "property": "orbital make-up of the electronic states", "method": {"name": "r²SCAN, with Löwdin's projections of the states", "program": "our DFT code", "known_error": "In our tests on 61 crystals, our DFT code and VASP agreed within 0.05 eV on a centre and 1 point on a share nine times in ten, but another choice of orbitals often changes a share by 10 to 60% of itself, and typically moves a centre by 0.1 eV, or by 0.3 for an early metal's d and 0.7 for a metal's p."}, "notes": ["Our DFT code projects the states on free atoms' orbitals, made orthogonal by Löwdin's method, and our own script averages over energy, so counts and shares are approximate.", "A shell's centre is the mean energy of the middle 80% of its filled states, over all its element's atoms, and its marks are the means around their 10% and 90% points. Its count includes its share of the bonds, so a formally empty shell has one too.", "Energies are from the Fermi level, and states are counted down to −12 eV, or −17 for Y 4d and Al 3p. A shell may have gaps between its marks, so its centre is a mean and needn't be a level. Weight in a distant band can pull a mark far out, and the centre too.", "Densities of states are of both spins, and are converged to about 5%, except beside narrow peaks and in dips. Those at the Fermi level are averaged over about 0.1 eV, so beside a steep edge they take in its tail.", "The d shell of Y is wide enough to take in part of the neighbours' states, so its weight in the filled states and at the Fermi level can be too high.", "These states are calculated without spin–orbit coupling, which would split Au 5d."], "caution": "Some of these results are doubtful; see the notes after them.", "structure": {"cell": {"a": 14.01, "b": 4.244, "c": 7.574, "beta": 117.19}, "sites": [["Y", "2a", 0, 0, 0], ["Au", "4i", 0.1012, 0, 0.4707], ["Au", "4i", 0.1853, 0, 0.8961], ["Au", "4i", 0.3344, 0, 0.7071], ["Au", "4i", 0.4584, 0, 0.2643], ["Al", "4i", 0.2782, 0, 0.2965]], "relaxed_in": "r²SCAN", "starting_structure": "a calculated one from the Alexandria database"}, "values": {"filled_shells": {"Y 4d": {"electrons_per_atom": 2.1, "centre_eV": -3.15, "lower_mark_eV": -6.6, "upper_mark_eV": -0.4}, "Au 5d": {"electrons_per_atom": 9.7, "centre_eV": -5.01, "lower_mark_eV": -6.8, "upper_mark_eV": -3.3}, "Al 3p": {"electrons_per_atom": 2.5, "centre_eV": -4.45, "lower_mark_eV": -7.9, "upper_mark_eV": -0.7}}, "states_at_the_fermi_level_per_eV_per_atom": 0.27, "mean_states_per_eV_per_atom_in_ranges_from_the_fermi_level": {"−1.5 to 0 eV": 0.3, "−0.3 to 0 eV": 0.29, "0 to 0.3 eV": 0.28, "0 to 1.5 eV": 0.35}, "shares_at_the_fermi_level_percent": {"Al 3p": 24, "Au 5d": 18, "Y 4d": 18, "the rest": 40}, "states_at_the_fermi_level_per_eV_per_atom_of_its_element": {"Y 4d": 0.52, "Au 5d": 0.068, "Al 3p": 0.35}}, "ground_state": {"method": "r²SCAN", "program": "our DFT code", "energy_above_hull_meV_per_atom": 40, "magnetic_order": "none"}, "notes_on_the_results": {"notes": ["Within 1.5 eV of the Fermi level the density of states, per eV and atom and averaged over about 0.1 eV, is highest (0.45) at the upper end of that range. Within 1.5 eV of the Fermi level it is lowest (0.26) at −0.55 eV.", "The rest of the states lies in shells that aren't named, such as most elements' outer s, or in no orbital, as between the atoms. At the Fermi level it is so large that the named shells are a poor description. Most metals' empty p shells aren't projected on, so their neighbours' counts and shares take in part of that weight."]}, "run_times": {"this_property": ["Our DFT code, r²SCAN single point with density of states (11 atoms, 486 k-points, 2,560-point k-mesh for the density of states): 1.7 min on 16 vCPUs (Intel Xeon)."]}}